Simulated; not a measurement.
{"series": "the step X• + H₂ → X–H + H (X is the site's own atom), at the dangling bonds in a stack of GeO₂ on Ge(110)", "what_changes": "the site", "about": "These values are gathered from the members' own records, and the series may have further members that aren't given here. A pair of members is compared in the methods that have both. The methods disagree on it if two put it in opposite orders, each by more than any stated margin, and it's otherwise too close to tell if one is within that margin. Signs are counted likewise. A percentage is null where the mean size is within the margin. Agreement between methods doesn't show that they're right.", "quantities": [{"quantity": "the barrier from the start, in eV", "methods_and_checks": ["Plane-wave PAW DFT, with waves that fade out about a cutoff of 510 eV and end at 561, the one k-point (¼, ¼, ¼) and 0.01 eV of Gaussian smearing. A learned potential proposed each route, and r²SCAN and HSE06 each relaxed its ends and its elastic band, unless a member's note says otherwise. The other hybrids are single points on HSE06's path, and the other functionals on r²SCAN's. Each member has its own lowest route, so the partner atoms can differ, as well as what the series changes. A route has a start and an end. Each is this route's own local minimum, with the reactants or the products side by side, and their lowest form can lie well under it. A site alone was relaxed once from the clean stack's structure, with no search for lower forms. Against 10 measured activation energies of H₂'s reaction with dangling bonds and of the H's loss, with zero-point terms, HSE06 was 0.35 eV off on average (16% of their size). That missed our marks, but beat predicting no change between like cases. The others' mean misses were: HISS 0.36 eV (17%), r²SCAN 0.39 eV (18%). At the Si and Ge of a channel, its barriers counted from H₂ in the gas were on average 0.33 eV too low (21%), and its energies to free an H atom 0.48 eV too high (18%). Some of the measured barriers count from H₂ dissolved in the oxide, which could move that first error by 0.1 eV (6%) either way. Those are all in Si, SiGe, SiC or SiO₂, and no other material's, passivant's or step's energy was checked."], "members": [{"member": "a dangling bond on Ge, backed by three Ge, at H97, 0.9 Å into the Ge from interface 1, Ge(110) under GeO₂", "note": "In HSE06 and r²SCAN the H that is given off ends bonded to Ge96, and not as a free atom. In HSE06 and r²SCAN an atom over 5 Å away moves by over 0.4 Å between the ends, so the energies may include a change in the stack itself.", "HSE06": 0.93, "HISS": 1.17, "LC-ωPBE": 1.41, "r²SCAN": 0.78, "r²SCAN+rVV10": 0.77, "RPBE": 0.72}, {"member": "a dangling bond on Ge, backed by three Ge, at H98, 0.8 Å into the Ge from interface 2, Ge(110) under GeO₂", "note": "In HSE06 and r²SCAN the H that is given off ends bonded to Ge12, and not as a free atom.", "HSE06": 1.3, "HISS": 1.27, "LC-ωPBE": 1.17, "r²SCAN": 1.27, "r²SCAN+rVV10": 1.26, "RPBE": 1.42}, {"member": "a dangling bond on Ge, backed by three O, at H100, 2.0 Å into the amorphous GeO₂ from interface 2, Ge(110) under GeO₂", "note": "In r²SCAN the program warned that an end may lie above its minimum, which would make the barrier from it too low. In r²SCAN the end lies under 0.03 eV below the top, and so is hardly a minimum.", "HSE06": 1.17, "HISS": 1.03, "LC-ωPBE": 1.05, "r²SCAN": 1.23, "r²SCAN+rVV10": 1.21, "RPBE": 1.53}], "agreement": {"margin": 0.05, "all methods": {"on_each_member's_sign": {"agree": 3, "disagree": 0}, "on_each_pair's_order": {"agree": 0, "disagree": 3}}, "HISS against HSE06": {"on_each_member's_sign": {"agree": 3, "disagree": 0}, "on_each_pair's_order": {"agree": 2, "disagree": 1}, "mean_difference": 0.0233, "mean_absolute_difference_as_percent_of_the_mean_size": 12.1, "mean_absolute_difference_in_changes_between_members_as_percent_of_their_mean_size": 102.7}, "LC-ωPBE against HSE06": {"on_each_member's_sign": {"agree": 3, "disagree": 0}, "on_each_pair's_order": {"agree": 1, "disagree": 2}, "mean_difference": 0.0767, "mean_absolute_difference_as_percent_of_the_mean_size": 21.5, "mean_absolute_difference_in_changes_between_members_as_percent_of_their_mean_size": 164.9}, "r²SCAN against HSE06": {"on_each_member's_sign": {"agree": 3, "disagree": 0}, "on_each_pair's_order": {"agree": 2, "disagree": 0, "too_close_to_tell": 1}, "mean_difference": -0.04, "mean_absolute_difference_as_percent_of_the_mean_size": 7.1, "mean_absolute_difference_in_changes_between_members_as_percent_of_their_mean_size": 56.8}, "r²SCAN+rVV10 against HSE06": {"on_each_member's_sign": {"agree": 3, "disagree": 0}, "on_each_pair's_order": {"agree": 2, "disagree": 0, "too_close_to_tell": 1}, "mean_difference": -0.0533, "mean_absolute_difference_as_percent_of_the_mean_size": 7.1, "mean_absolute_difference_in_changes_between_members_as_percent_of_their_mean_size": 54.1}, "RPBE against HSE06": {"on_each_member's_sign": {"agree": 3, "disagree": 0}, "on_each_pair's_order": {"agree": 2, "disagree": 1}, "mean_difference": 0.09, "mean_absolute_difference_as_percent_of_the_mean_size": 20.3, "mean_absolute_difference_in_changes_between_members_as_percent_of_their_mean_size": 154.1}}}, {"quantity": "the reverse barrier, in eV", "methods_and_checks": ["Plane-wave PAW DFT, with waves that fade out about a cutoff of 510 eV and end at 561, the one k-point (¼, ¼, ¼) and 0.01 eV of Gaussian smearing. A learned potential proposed each route, and r²SCAN and HSE06 each relaxed its ends and its elastic band, unless a member's note says otherwise. The other hybrids are single points on HSE06's path, and the other functionals on r²SCAN's. Each member has its own lowest route, so the partner atoms can differ, as well as what the series changes. A route has a start and an end. Each is this route's own local minimum, with the reactants or the products side by side, and their lowest form can lie well under it. A site alone was relaxed once from the clean stack's structure, with no search for lower forms. Against 10 measured activation energies of H₂'s reaction with dangling bonds and of the H's loss, with zero-point terms, HSE06 was 0.35 eV off on average (16% of their size). That missed our marks, but beat predicting no change between like cases. The others' mean misses were: HISS 0.36 eV (17%), r²SCAN 0.39 eV (18%). At the Si and Ge of a channel, its barriers counted from H₂ in the gas were on average 0.33 eV too low (21%), and its energies to free an H atom 0.48 eV too high (18%). Some of the measured barriers count from H₂ dissolved in the oxide, which could move that first error by 0.1 eV (6%) either way. Those are all in Si, SiGe, SiC or SiO₂, and no other material's, passivant's or step's energy was checked."], "members": [{"member": "a dangling bond on Ge, backed by three Ge, at H97, 0.9 Å into the Ge from interface 1, Ge(110) under GeO₂", "note": "In HSE06 and r²SCAN the H that is given off ends bonded to Ge96, and not as a free atom. In HSE06 and r²SCAN an atom over 5 Å away moves by over 0.4 Å between the ends, so the energies may include a change in the stack itself.", "HSE06": 0.79, "HISS": 1.09, "LC-ωPBE": 1.54, "r²SCAN": 0.66, "r²SCAN+rVV10": 0.64, "RPBE": 0.37}, {"member": "a dangling bond on Ge, backed by three Ge, at H98, 0.8 Å into the Ge from interface 2, Ge(110) under GeO₂", "note": "In HSE06 and r²SCAN the H that is given off ends bonded to Ge12, and not as a free atom.", "HSE06": 0.89, "HISS": 0.92, "LC-ωPBE": 0.97, "r²SCAN": 0.88, "r²SCAN+rVV10": 0.86, "RPBE": 0.88}, {"member": "a dangling bond on Ge, backed by three O, at H100, 2.0 Å into the amorphous GeO₂ from interface 2, Ge(110) under GeO₂", "note": "In r²SCAN the program warned that an end may lie above its minimum, which would make the barrier from it too low. In r²SCAN the end lies under 0.03 eV below the top, and so is hardly a minimum.", "HSE06": 0.06, "HISS": 0.09, "LC-ωPBE": 0.13, "r²SCAN": 0.03, "r²SCAN+rVV10": 0.03, "RPBE": 0.04}], "agreement": {"margin": 0.05, "all methods": {"on_each_member's_sign": {"agree": 2, "disagree": 0, "too_close_to_tell": 1}, "on_each_pair's_order": {"agree": 2, "disagree": 1}}, "HISS against HSE06": {"on_each_member's_sign": {"agree": 3, "disagree": 0}, "on_each_pair's_order": {"agree": 2, "disagree": 1}, "mean_difference": 0.12, "mean_absolute_difference_as_percent_of_the_mean_size": 20.7, "mean_absolute_difference_in_changes_between_members_as_percent_of_their_mean_size": 32.5}, "LC-ωPBE against HSE06": {"on_each_member's_sign": {"agree": 3, "disagree": 0}, "on_each_pair's_order": {"agree": 2, "disagree": 1}, "mean_difference": 0.3, "mean_absolute_difference_as_percent_of_the_mean_size": 51.7, "mean_absolute_difference_in_changes_between_members_as_percent_of_their_mean_size": 81.9}, "r²SCAN against HSE06": {"on_each_member's_sign": {"agree": 2, "disagree": 0, "too_close_to_tell": 1}, "on_each_pair's_order": {"agree": 3, "disagree": 0}, "mean_difference": -0.0567, "mean_absolute_difference_as_percent_of_the_mean_size": 9.8, "mean_absolute_difference_in_changes_between_members_as_percent_of_their_mean_size": 14.5}, "r²SCAN+rVV10 against HSE06": {"on_each_member's_sign": {"agree": 2, "disagree": 0, "too_close_to_tell": 1}, "on_each_pair's_order": {"agree": 3, "disagree": 0}, "mean_difference": -0.07, "mean_absolute_difference_as_percent_of_the_mean_size": 12.1, "mean_absolute_difference_in_changes_between_members_as_percent_of_their_mean_size": 14.5}, "RPBE against HSE06": {"on_each_member's_sign": {"agree": 2, "disagree": 0, "too_close_to_tell": 1}, "on_each_pair's_order": {"agree": 3, "disagree": 0}, "mean_difference": -0.15, "mean_absolute_difference_as_percent_of_the_mean_size": 25.9, "mean_absolute_difference_in_changes_between_members_as_percent_of_their_mean_size": 49.4}}}, {"quantity": "the reaction energy, in eV", "methods_and_checks": ["Plane-wave PAW DFT, with waves that fade out about a cutoff of 510 eV and end at 561, the one k-point (¼, ¼, ¼) and 0.01 eV of Gaussian smearing. A learned potential proposed each route, and r²SCAN and HSE06 each relaxed its ends and its elastic band, unless a member's note says otherwise. The other hybrids are single points on HSE06's path, and the other functionals on r²SCAN's. Each member has its own lowest route, so the partner atoms can differ, as well as what the series changes. A route has a start and an end. Each is this route's own local minimum, with the reactants or the products side by side, and their lowest form can lie well under it. A site alone was relaxed once from the clean stack's structure, with no search for lower forms. Against 10 measured activation energies of H₂'s reaction with dangling bonds and of the H's loss, with zero-point terms, HSE06 was 0.35 eV off on average (16% of their size). That missed our marks, but beat predicting no change between like cases. The others' mean misses were: HISS 0.36 eV (17%), r²SCAN 0.39 eV (18%). At the Si and Ge of a channel, its barriers counted from H₂ in the gas were on average 0.33 eV too low (21%), and its energies to free an H atom 0.48 eV too high (18%). Some of the measured barriers count from H₂ dissolved in the oxide, which could move that first error by 0.1 eV (6%) either way. Those are all in Si, SiGe, SiC or SiO₂, and no other material's, passivant's or step's energy was checked."], "members": [{"member": "a dangling bond on Ge, backed by three Ge, at H97, 0.9 Å into the Ge from interface 1, Ge(110) under GeO₂", "note": "In HSE06 and r²SCAN the H that is given off ends bonded to Ge96, and not as a free atom. In HSE06 and r²SCAN an atom over 5 Å away moves by over 0.4 Å between the ends, so the energies may include a change in the stack itself.", "HSE06": 0.14, "HISS": 0.07, "LC-ωPBE": -0.12, "r²SCAN": 0.12, "r²SCAN+rVV10": 0.12, "RPBE": 0.35}, {"member": "a dangling bond on Ge, backed by three Ge, at H98, 0.8 Å into the Ge from interface 2, Ge(110) under GeO₂", "note": "In HSE06 and r²SCAN the H that is given off ends bonded to Ge12, and not as a free atom.", "HSE06": 0.41, "HISS": 0.36, "LC-ωPBE": 0.2, "r²SCAN": 0.4, "r²SCAN+rVV10": 0.4, "RPBE": 0.54}, {"member": "a dangling bond on Ge, backed by three O, at H100, 2.0 Å into the amorphous GeO₂ from interface 2, Ge(110) under GeO₂", "note": "In r²SCAN the program warned that an end may lie above its minimum, which would make the barrier from it too low. In r²SCAN the end lies under 0.03 eV below the top, and so is hardly a minimum.", "HSE06": 1.11, "HISS": 0.94, "LC-ωPBE": 0.93, "r²SCAN": 1.2, "r²SCAN+rVV10": 1.19, "RPBE": 1.49}], "agreement": {"margin": 0.05, "all methods": {"on_each_member's_sign": {"agree": 2, "disagree": 1}, "on_each_pair's_order": {"agree": 3, "disagree": 0}}, "HISS against HSE06": {"on_each_member's_sign": {"agree": 3, "disagree": 0}, "on_each_pair's_order": {"agree": 3, "disagree": 0}, "mean_difference": -0.0967, "mean_absolute_difference_as_percent_of_the_mean_size": 17.5, "mean_absolute_difference_in_changes_between_members_as_percent_of_their_mean_size": 12.4}, "LC-ωPBE against HSE06": {"on_each_member's_sign": {"agree": 2, "disagree": 1}, "on_each_pair's_order": {"agree": 3, "disagree": 0}, "mean_difference": -0.217, "mean_absolute_difference_as_percent_of_the_mean_size": 39.2, "mean_absolute_difference_in_changes_between_members_as_percent_of_their_mean_size": 8.2}, "r²SCAN against HSE06": {"on_each_member's_sign": {"agree": 3, "disagree": 0}, "on_each_pair's_order": {"agree": 3, "disagree": 0}, "mean_difference": 0.02, "mean_absolute_difference_as_percent_of_the_mean_size": 7.2, "mean_absolute_difference_in_changes_between_members_as_percent_of_their_mean_size": 11.3}, "r²SCAN+rVV10 against HSE06": {"on_each_member's_sign": {"agree": 3, "disagree": 0}, "on_each_pair's_order": {"agree": 3, "disagree": 0}, "mean_difference": 0.0167, "mean_absolute_difference_as_percent_of_the_mean_size": 6.6, "mean_absolute_difference_in_changes_between_members_as_percent_of_their_mean_size": 10.3}, "RPBE against HSE06": {"on_each_member's_sign": {"agree": 3, "disagree": 0}, "on_each_pair's_order": {"agree": 3, "disagree": 0}, "mean_difference": 0.24, "mean_absolute_difference_as_percent_of_the_mean_size": 43.4, "mean_absolute_difference_in_changes_between_members_as_percent_of_their_mean_size": 25.8}}}, {"quantity": "the top's height over the separated reactants, with the site neutral, any molecule in the gas and any carrier at the band edge of Ge, in eV", "methods_and_checks": ["Plane-wave PAW DFT, with waves that fade out about a cutoff of 510 eV and end at 561, the one k-point (¼, ¼, ¼) and 0.01 eV of Gaussian smearing. A learned potential proposed each route, and r²SCAN and HSE06 each relaxed its ends and its elastic band, unless a member's note says otherwise. The other hybrids are single points on HSE06's path, and the other functionals on r²SCAN's. Each member has its own lowest route, so the partner atoms can differ, as well as what the series changes. A route has a start and an end. Each is this route's own local minimum, with the reactants or the products side by side, and their lowest form can lie well under it. A site alone was relaxed once from the clean stack's structure, with no search for lower forms. Against 10 measured activation energies of H₂'s reaction with dangling bonds and of the H's loss, with zero-point terms, HSE06 was 0.35 eV off on average (16% of their size). That missed our marks, but beat predicting no change between like cases. The others' mean misses were: HISS 0.36 eV (17%), r²SCAN 0.39 eV (18%). At the Si and Ge of a channel, its barriers counted from H₂ in the gas were on average 0.33 eV too low (21%), and its energies to free an H atom 0.48 eV too high (18%). Some of the measured barriers count from H₂ dissolved in the oxide, which could move that first error by 0.1 eV (6%) either way. Those are all in Si, SiGe, SiC or SiO₂, and no other material's, passivant's or step's energy was checked."], "members": [{"member": "a dangling bond on Ge, backed by three Ge, at H97, 0.9 Å into the Ge from interface 1, Ge(110) under GeO₂", "note": "In HSE06 and r²SCAN the H that is given off ends bonded to Ge96, and not as a free atom. In HSE06 and r²SCAN an atom over 5 Å away moves by over 0.4 Å between the ends, so the energies may include a change in the stack itself.", "HSE06": 1.04, "HISS": 1.23, "LC-ωPBE": 1.5, "r²SCAN": 0.83, "r²SCAN+rVV10": 0.72, "RPBE": 1.03}, {"member": "a dangling bond on Ge, backed by three Ge, at H98, 0.8 Å into the Ge from interface 2, Ge(110) under GeO₂", "note": "In HSE06 and r²SCAN the H that is given off ends bonded to Ge12, and not as a free atom.", "HSE06": 1.68, "HISS": 1.58, "LC-ωPBE": 1.46, "r²SCAN": 1.59, "r²SCAN+rVV10": 1.47, "RPBE": 2.14}, {"member": "a dangling bond on Ge, backed by three O, at H100, 2.0 Å into the amorphous GeO₂ from interface 2, Ge(110) under GeO₂", "note": "In r²SCAN the program warned that an end may lie above its minimum, which would make the barrier from it too low. In r²SCAN the end lies under 0.03 eV below the top, and so is hardly a minimum.", "HSE06": 1.2, "HISS": 1.04, "LC-ωPBE": 1.07, "r²SCAN": 1.19, "r²SCAN+rVV10": 1.07, "RPBE": 1.72}], "agreement": {"margin": 0.05, "all methods": {"on_each_member's_sign": {"agree": 3, "disagree": 0}, "on_each_pair's_order": {"agree": 1, "disagree": 1, "too_close_to_tell": 1}}, "HISS against HSE06": {"on_each_member's_sign": {"agree": 3, "disagree": 0}, "on_each_pair's_order": {"agree": 2, "disagree": 1}, "mean_difference": -0.0233, "mean_absolute_difference_as_percent_of_the_mean_size": 11.5, "mean_absolute_difference_in_changes_between_members_as_percent_of_their_mean_size": 54.7}, "LC-ωPBE against HSE06": {"on_each_member's_sign": {"agree": 3, "disagree": 0}, "on_each_pair's_order": {"agree": 1, "disagree": 1, "too_close_to_tell": 1}, "mean_difference": 0.0367, "mean_absolute_difference_as_percent_of_the_mean_size": 20.7, "mean_absolute_difference_in_changes_between_members_as_percent_of_their_mean_size": 106.3}, "r²SCAN against HSE06": {"on_each_member's_sign": {"agree": 3, "disagree": 0}, "on_each_pair's_order": {"agree": 3, "disagree": 0}, "mean_difference": -0.103, "mean_absolute_difference_as_percent_of_the_mean_size": 7.9, "mean_absolute_difference_in_changes_between_members_as_percent_of_their_mean_size": 31.3}, "r²SCAN+rVV10 against HSE06": {"on_each_member's_sign": {"agree": 3, "disagree": 0}, "on_each_pair's_order": {"agree": 3, "disagree": 0}, "mean_difference": -0.22, "mean_absolute_difference_as_percent_of_the_mean_size": 16.8, "mean_absolute_difference_in_changes_between_members_as_percent_of_their_mean_size": 29.7}, "RPBE against HSE06": {"on_each_member's_sign": {"agree": 3, "disagree": 0}, "on_each_pair's_order": {"agree": 3, "disagree": 0}, "mean_difference": 0.323, "mean_absolute_difference_as_percent_of_the_mean_size": 25.3, "mean_absolute_difference_in_changes_between_members_as_percent_of_their_mean_size": 82.8}}}, {"quantity": "the reaction energy between the separated reactants and products, in eV", "methods_and_checks": ["Plane-wave PAW DFT, with waves that fade out about a cutoff of 510 eV and end at 561, the one k-point (¼, ¼, ¼) and 0.01 eV of Gaussian smearing. A learned potential proposed each route, and r²SCAN and HSE06 each relaxed its ends and its elastic band, unless a member's note says otherwise. The other hybrids are single points on HSE06's path, and the other functionals on r²SCAN's. Each member has its own lowest route, so the partner atoms can differ, as well as what the series changes. A route has a start and an end. Each is this route's own local minimum, with the reactants or the products side by side, and their lowest form can lie well under it. A site alone was relaxed once from the clean stack's structure, with no search for lower forms. Against 10 measured activation energies of H₂'s reaction with dangling bonds and of the H's loss, with zero-point terms, HSE06 was 0.35 eV off on average (16% of their size). That missed our marks, but beat predicting no change between like cases. The others' mean misses were: HISS 0.36 eV (17%), r²SCAN 0.39 eV (18%). At the Si and Ge of a channel, its barriers counted from H₂ in the gas were on average 0.33 eV too low (21%), and its energies to free an H atom 0.48 eV too high (18%). Some of the measured barriers count from H₂ dissolved in the oxide, which could move that first error by 0.1 eV (6%) either way. Those are all in Si, SiGe, SiC or SiO₂, and no other material's, passivant's or step's energy was checked."], "members": [{"member": "a dangling bond on Ge, backed by three Ge, at H97, 0.9 Å into the Ge from interface 1, Ge(110) under GeO₂", "note": "In HSE06 and r²SCAN the H that is given off ends bonded to Ge96, and not as a free atom. In HSE06 and r²SCAN an atom over 5 Å away moves by over 0.4 Å between the ends, so the energies may include a change in the stack itself.", "HSE06": 1.43, "HISS": 1.33, "LC-ωPBE": 1.19, "r²SCAN": 1.54, "r²SCAN+rVV10": 1.51, "RPBE": 1.73}, {"member": "a dangling bond on Ge, backed by three Ge, at H98, 0.8 Å into the Ge from interface 2, Ge(110) under GeO₂", "note": "In HSE06 and r²SCAN the H that is given off ends bonded to Ge12, and not as a free atom.", "HSE06": 1.5, "HISS": 1.37, "LC-ωPBE": 1.21, "r²SCAN": 1.62, "r²SCAN+rVV10": 1.59, "RPBE": 1.86}, {"member": "a dangling bond on Ge, backed by three O, at H100, 2.0 Å into the amorphous GeO₂ from interface 2, Ge(110) under GeO₂", "note": "In r²SCAN the program warned that an end may lie above its minimum, which would make the barrier from it too low. In r²SCAN the end lies under 0.03 eV below the top, and so is hardly a minimum.", "HSE06": 1.1, "HISS": 0.93, "LC-ωPBE": 0.92, "r²SCAN": 1.26, "r²SCAN+rVV10": 1.23, "RPBE": 1.55}], "agreement": {"margin": 0.05, "all methods": {"on_each_member's_sign": {"agree": 3, "disagree": 0}, "on_each_pair's_order": {"agree": 2, "disagree": 0, "too_close_to_tell": 1}}, "HISS against HSE06": {"on_each_member's_sign": {"agree": 3, "disagree": 0}, "on_each_pair's_order": {"agree": 2, "disagree": 0, "too_close_to_tell": 1}, "mean_difference": -0.133, "mean_absolute_difference_as_percent_of_the_mean_size": 9.9, "mean_absolute_difference_in_changes_between_members_as_percent_of_their_mean_size": 17.5}, "LC-ωPBE against HSE06": {"on_each_member's_sign": {"agree": 3, "disagree": 0}, "on_each_pair's_order": {"agree": 2, "disagree": 0, "too_close_to_tell": 1}, "mean_difference": -0.237, "mean_absolute_difference_as_percent_of_the_mean_size": 17.6, "mean_absolute_difference_in_changes_between_members_as_percent_of_their_mean_size": 27.5}, "r²SCAN against HSE06": {"on_each_member's_sign": {"agree": 3, "disagree": 0}, "on_each_pair's_order": {"agree": 3, "disagree": 0}, "mean_difference": 0.13, "mean_absolute_difference_as_percent_of_the_mean_size": 9.7, "mean_absolute_difference_in_changes_between_members_as_percent_of_their_mean_size": 12.5}, "r²SCAN+rVV10 against HSE06": {"on_each_member's_sign": {"agree": 3, "disagree": 0}, "on_each_pair's_order": {"agree": 3, "disagree": 0}, "mean_difference": 0.1, "mean_absolute_difference_as_percent_of_the_mean_size": 7.4, "mean_absolute_difference_in_changes_between_members_as_percent_of_their_mean_size": 12.5}, "RPBE against HSE06": {"on_each_member's_sign": {"agree": 3, "disagree": 0}, "on_each_pair's_order": {"agree": 3, "disagree": 0}, "mean_difference": 0.37, "mean_absolute_difference_as_percent_of_the_mean_size": 27.5, "mean_absolute_difference_in_changes_between_members_as_percent_of_their_mean_size": 37.5}}}]}